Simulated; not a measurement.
{"formula": "Gd3MoO7", "space_group": "P2_12_12_1", "property": "a calculation that gave no result", "of": {"calculation": "a slab", "settings": {"faces": 3, "most_electrons": 3000, "hybrid_electrons": 1650, "states": true, "thickness": 12, "hybrid": true}, "face": "(1 0 1)", "cut": "2 of 2"}, "method": {"name": "a slab, for the crystal as relaxed in r²SCAN+U (U = 2.7 eV on Mo)", "program": "dft"}, "notes": ["Those differ slightly, which adds to the error of any difference between the runs, and can by itself fail a check.", "The remaining notes are on the crystal's structure and ground state.", "The gap in r²SCAN+U may be too narrow, but a U on Mo or W can also open a gap in a crystal that is really a metal.", "r²SCAN+U can choose the wrong magnetic order, or give one to a crystal that really has none."], "structure": {"cell": {"a": 7.489, "b": 7.473, "c": 10.569}, "sites": [["Gd", "4a", 0.038, 0.0134, 0.2443], ["Gd", "4a", 0.1987, 0.2535, 0.5173], ["Gd", "4a", 0.217, 0.2444, 0.9673], ["Mo", "4a", 0.004, 0.5, 0.7495], ["O", "4a", 0.0006, 0.7674, 0.3826], ["O", "4a", 0.038, 0.7483, 0.116], ["O", "4a", 0.0892, 0.2539, 0.7432], ["O", "4a", 0.1244, 0.5535, 0.6023], ["O", "4a", 0.1799, 0.9626, 0.6246], ["O", "4a", 0.1977, 0.5323, 0.8724], ["O", "4a", 0.2169, 0.961, 0.8725]], "relaxed_in": "r²SCAN+U (U = 2.7 eV on Mo)", "starting_structure": "a calculated one from the Materials Project"}, "ground_state": {"method": "r²SCAN+U", "program": "dft", "energy_above_hull_meV_per_atom": 0, "magnetic_order": "antiferromagnetic"}, "notes_on_the_results": {"notes": ["The slab of (1 0 1) gave no values. A run needed more time or memory than it was given."]}, "run_times": {"this_calculation": ["The learned potential PET-OMat, first guess at the structure, which DFT may not use (44 atoms): 11 s on 4 vCPUs (AMD EPYC).", "The learned potential PET-OMat, screening and relaxations of candidate slabs, 4 runs: from 1.8 min (at most 96 atoms, 1 face) to 8.1 min (at most 200 atoms, 6 faces) on 16 vCPUs (AMD EPYC), summing to 17 min.", "r²SCAN+U single point, 11 runs (spin-polarised): from 58 s (44 atoms, 24 k-points) to 11 min (132 atoms, 12 k-points, cell with vacuum) on 16 vCPUs (AMD EPYC), summing to 51 min.", "r²SCAN+U relaxation in a fixed cell, 8 runs (spin-polarised): from 2.2 min (44 atoms, 24 k-points, 7 steps) to 15 min (132 atoms, 6 k-points, cell with vacuum, 8 steps) on 16 vCPUs (AMD EPYC), summing to 58 min.", "r²SCAN+U single point with band energies, 3 runs (spin-polarised): from 41 s (44 atoms, 18 k-points, bands at 1 k-point) to 18 min (132 atoms, 12 k-points, bands at 17 k-points, cell with vacuum) on 16 vCPUs (AMD EPYC), summing to 30 min.", "HSE06 single point with band energies (44 atoms, 18 k-points, bands at 3 k-points, spin-polarised): 4.0 min on 32 vCPUs (AMD EPYC).", "PBEsol+U single point, 2 runs (44 atoms, 4 k-points, spin-polarised): 20 to 56 s each on 4 vCPUs (Intel Xeon).", "PBEsol+U search for the lowest filling of the orbitals (44 atoms, 4 k-points, spin-polarised, light settings): 2.2 min on 16 vCPUs (AMD EPYC).", "HSE06 single point with band energies (44 atoms, 18 k-points, bands at 3 k-points, spin-polarised): 23 min on 32 vCPUs (AMD EPYC).", "HSE06 single point (88 atoms, 6 k-points, spin-polarised, cell with vacuum): 2.7 h on 32 vCPUs (AMD EPYC).", "r²SCAN+U single point, unfinished, 2 runs (132 atoms, 6 k-points, spin-polarised, cell with vacuum): 5.0 h each on 32 vCPUs (AMD EPYC).", "Together these used 464 vCPU-hours."]}}